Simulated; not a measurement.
{"material": "monolayer GaSe on Y(10-10)", "family": "contacts to monolayer semiconductors", "design": {"channel": "GaSe", "contact": "Y", "face": "(10-10)"}, "method": "r²SCAN+rVV10 with PAW at 420 eV and 0.1 eV of Gaussian smearing relaxes one sheet on a slab at least 6.5 Å thick, from a structure that the learned potential PET-MAD has chosen and relaxed. A metal's values are the mean of two thicknesses. The free sheet's band edges are HSE06's, with spin–orbit shifts from r²SCAN in VASP.", "check_against_measurements": {"summary": "Against published spectra of 18 monolayers on clean conductors (such as those of Bruix et al.), hole barriers were 0.20 eV off (root mean square, and 0.64 at worst), and the change from one channel to another 0.13 eV off, while three monolayer transistors' electron barriers (Xing et al. and Liu et al.) were 0.16 to 0.63 eV under the calculated ones. The change from one contact to another is much less sure: in those spectra it was 0.23 eV off, no better than predicting no change (0.20), and in devices, mostly of thicker flakes that were calculated as one sheet, it was 0.34 eV off against 0.42, a gain that rests on one laboratory's series, with only 5 of 14 large calculated changes measured at half their size or more. One more measured contact gave no result, as its relaxation didn't settle. A later comparison, with one spectrum each of MoSSe, WSSe, PtTe₂, phosphorene, arsenene and PbI₂ (such as that of Sakano et al.), was worse: their hole barriers were 0.38 eV off (0.73 for phosphorene), and a change of channel 0.41 eV, against 0.73 for predicting none. Beyond those, only the dichalcogenides of Mo and W, PtSe₂, InSe and GaSe were compared. The other properties, the metallic compounds and most of the other contacts weren't.", "properties": {"electron barrier": {"bar": "missed, with an error of 0.23 eV in a change of contact in spectra, against 0.20 for predicting no change, though it met the bar in devices and, over all the spectra, for a change of channel", "least_change_taken_as_resolved": "0.45 eV"}, "hole barrier": {"bar": "missed, with an error of 0.23 eV in a change of contact in spectra, against 0.20 for predicting no change, though it met the bar in devices and, over all the spectra, for a change of channel", "least_change_taken_as_resolved": "0.45 eV"}}, "failed": {"a barrier's change between two contacts, against spectra": "an error in a change of 0.23 eV, against a bar of 0.40 and 0.20 for predicting no change, though it beat that against devices"}}, "no_result": "The atoms were still rearranging after 22 steps of relaxation.", "run_times": ["starting structure from the learned potential PET-MAD, 2 runs (90 to 104 atoms): 94 to 107 s each on 16 vCPUs (AMD EPYC).", "r²SCAN+rVV10 relaxation in our DFT code, 3 runs (90 atoms): 5,480 to 5,887 s each on 16 vCPUs (AMD EPYC, Intel Xeon).", "r²SCAN+rVV10 relaxation in our DFT code, 2 runs (104 atoms): 696 to 5,411 s each on 60 vCPUs (AMD EPYC).", "r²SCAN+rVV10 single point in our DFT code (104 atoms): 211 s on 60 vCPUs (AMD EPYC).", "r²SCAN+rVV10 single points on the whole and its two parts in our DFT code (104 atoms): 253 s on 60 vCPUs (AMD EPYC)."]}